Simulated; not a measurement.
{"formula": "HfMnAs2", "space_group": "P-3m1", "property": "plasma frequency and Fermi velocity", "method": {"name": "r²SCAN", "program": "The DFT code and BoltzTraP2 26.3.1", "known_error": "In our tests on 28 metals, its plasma frequencies missed the measured ones by 13% in the median and were mostly too high, most of all in the magnets Fe and FeSn, at 1.7 and 2.6 times the measured."}, "notes": ["BoltzTraP2 interpolated the bands from 449 irreducible k-points. The sums over the Fermi surface are at 300 K, without spin–orbit coupling. The plasma frequency is Drude's, unscreened. All electrons are taken to have one mean free path λ, which isn't calculated. Correlations that make electrons heavier are left out.", "These are the figures of the magnetic order that is given, and can change much with that order.", "The remaining notes are on the crystal's structure and ground state.", "r²SCAN can give a metal moments that are too large, or that the real one lacks, and can choose the wrong order."], "values": {"plasma_frequency_eV": 3.22, "rms_fermi_velocity_1e5_m_per_s": 5.28, "resistivity_times_mean_free_path_1e-16_ohm_m2": 26.2, "lowest_plasma_frequency_eV": 2.47, "highest_plasma_frequency_eV": 3.54, "resistivity_times_mean_free_path_along_best_axis_1e-16_ohm_m2": 22.5, "resistivity_times_mean_free_path_along_worst_axis_1e-16_ohm_m2": 39.1, "spin_polarisation_of_current_percent": 13}, "structure": {"cell": {"a": 3.758, "c": 12.424}, "sites": [["Hf", "2d", "1/3", "2/3", 0.1263], ["Mn", "2d", "1/3", "2/3", 0.3806], ["As", "1a", 0, 0, 0], ["As", "1b", 0, 0, 0.5], ["As", "2d", "1/3", "2/3", 0.7417]], "relaxed_in": "r²SCAN", "starting_structure": "a calculated one from the Open Quantum Materials Database"}, "ground_state": {"method": "r²SCAN", "program": "dft", "energy_above_hull_meV_per_atom": 31, "magnetic_order": "ferromagnetic"}, "notes_on_the_results": {"notes": ["The plasma frequency is 3.54 eV in the ab plane and 2.47 along c, with a root mean square of 3.22.", "The resistivity times λ is 22.5 × 10⁻¹⁶ Ω m² in the ab plane and 39.1 along c, with a harmonic mean of 26.2.", "The mean plasma frequency is 2.43 eV for the majority spin and 2.12 eV for the minority spin, which add in squares. In these sums the two spins have 0.14 and 0.13 states per eV and atom, with root-mean-square velocities of 5.53 and 4.99 × 10⁵ m/s. With one relaxation time, the current's spin polarisation is 13%, in favour of the majority spin.", "The remaining notes are on the crystal's structure and ground state.", "The crystal lies 31 meV per atom above another structure of this formula, one from our own calculations in space group P-3m1 too but with its atoms arranged differently."]}, "run_times": {"this_property": ["r²SCAN single point with band energies, 5 runs (8 atoms, 768 k-points, spin-polarised): from 15 s (bands at 69 k-points) to 38 s (bands at 320 k-points) on 16 vCPUs (AMD EPYC), summing to 2.2 min.", "BoltzTraP2, band interpolation and Boltzmann transport, 3 runs (8 atoms, 12 bands): from 11 s (69 irreducible k-points) to 13 s (449 irreducible k-points) on 4 vCPUs (AMD EPYC), summing to 35 s.", "Together these used 38 vCPU-minutes."]}}